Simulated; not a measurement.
{"formula": "K3Rh2IrO6", "space_group": "C2/m", "property": "band gap", "method": {"name": "HSE06, without phonons or spin–orbit coupling, but for the values that name the coupling", "program": "dft", "known_error": "In our tests on 13 compounds of Ru, Rh or Os without moments, to which it gave under 2.3 eV, HSE06's gap was always wider than the measured one, by 0.35 eV on average."}, "notes": ["If this gap lies between the filled and the empty d levels of Ir and Rh, excitations within that shell can absorb light far below it.", "HSE06's band edges were sought on its k-mesh, at points where the ground state's bands lie at or near their edges, and where its own levels pointed to a narrower gap. So a place that symmetry doesn't fix is usually taken from those bands, and is only rough.", "The change that spin–orbit coupling makes to the gap is from HSE06 made self-consistent with it.", "Coordinates of k are in the reciprocal axes of the conventional cell."], "values": {"band_gap_eV": 2.93, "gap_type": "indirect", "valence_top_at": "near k = (0.17, 0.39, 0)", "conduction_bottom_at": "near k = (0.69, 0, −0.23)", "least_direct_gap_eV": 3.17, "least_direct_gap_at": "near k = (0.25, 0.75, 0.25)", "band_gap_with_spin_orbit_eV": 2.72, "least_direct_gap_with_spin_orbit_eV": 2.9}, "structure": {"cell": {"a": 5.581, "b": 9.667, "c": 5.936, "beta": 108.26}, "sites": [["K", "2a", 0, 0, 0], ["K", "4g", 0, 0.3336, 0], ["Rh", "4h", 0, 0.1667, 0.5], ["Ir", "2d", 0, 0.5, 0.5], ["O", "4i", 0.2222, 0, 0.6675], ["O", "8j", 0.2227, 0.3332, 0.6676]], "relaxed_in": "r²SCAN", "starting_structure": "a calculated one from the Alexandria database"}, "ground_state": {"method": "r²SCAN", "program": "dft", "energy_above_hull_meV_per_atom": 17, "band_gap_eV": 1.6, "band_gap_with_spin_orbit_eV": 1.46, "magnetic_order": "none"}, "run_times": {"this_property": ["HSE06 single point with band energies, 2 runs (12 atoms): 14 s (3×3×3 k-mesh, bands at 5 k-points) and 24 s (4×4×4 k-mesh, bands at 6 k-points) on 16 vCPUs (Intel Xeon).", "HSE06+SOC single point with band energies (12 atoms, 3×3×3 k-mesh, bands at 5 k-points): 86 s on 16 vCPUs (Intel Xeon).", "Together these used 33 vCPU-minutes."]}}